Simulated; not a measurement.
{"formula": "SrCo2N2", "space_group": "Ibam", "property": "band gap", "method": {"name": "HSE06, without phonons or spin–orbit coupling", "program": "dft", "known_error": "In our tests on 44 magnetic insulators of 3d metals, HSE06 missed the measured gap, mostly an edge of absorption, by 0.7 eV on average, and was usually too wide."}, "notes": ["HSE06's band edges were sought on its k-mesh, at points where the ground state's bands lie at or near their edges, and where its own levels pointed to a narrower gap. So a place that symmetry doesn't fix is usually taken from those bands, and is only rough.", "HSE06 can open a false gap in a magnetic chalcogenide, pnictide or intermetallic compound of V, Cr, Fe, Co or Ni that is really a metal, or make a real gap far too wide: in one of our tests three times the measured one.", "Coordinates of k are in the reciprocal axes of the conventional cell.", "The remaining notes are on the crystal's structure and ground state.", "r²SCAN can give a metal moments that are too large, or that the real one lacks, and can choose the wrong order.", "r²SCAN puts the magnetic metals Cr, Fe and Co too low in energy beside many of their compounds, so this crystal's energy above the hull may be too high."], "caution": "Some of these results are doubtful; see the notes after them.", "structure": {"cell": {"a": 5.566, "b": 6.354, "c": 8.482}, "sites": [["Sr", "4a", 0, 0, 0.25], ["Co", "8j", 0.1116, 0.3505, 0], ["N", "8j", 0.2092, 0.623, 0]], "relaxed_in": "r²SCAN", "starting_structure": "a calculated one from the Open Quantum Materials Database"}, "values": {"band_gap_eV": 1.48, "gap_type": "indirect", "valence_top_at": "zone-boundary point k = (0, 0, 1)", "conduction_bottom_at": "near k = (0.7, 0, 0.02)", "least_direct_gap_eV": 1.54, "least_direct_gap_at": "near k = (0.69, 0, 0.02)", "sizes_of_the_largest_moments_within_atomic_spheres_μB": {"Co": 1.86}}, "ground_state": {"method": "r²SCAN", "program": "dft", "energy_above_hull_meV_per_atom": 39, "band_gap_eV": 0.0, "magnetic_order": "antiferromagnetic"}, "notes_on_the_results": {"notes": ["The moments change markedly in HSE06: one on Co is 1.86 μB, against 0.85 μB in r²SCAN.", "The structure was relaxed as a metal's, since r²SCAN leaves it no gap.", "The remaining notes are on the crystal's structure and ground state.", "The crystal's relaxation began in space group I4/mcm with 10 atoms in the primitive cell, and didn't keep that symmetry.", "Learned potentials relaxed some other structures of this formula and put them higher, and DFT didn't calculate them, so one may still be lower.", "Without a U, r²SCAN may turn an insulating nitride with moments into a metal: in our tests HSE06 opened a gap of over 0.3 eV in 12 of 40 such metals."]}, "run_times": {"this_property": ["HSE06 single point with band energies, 5 runs (10 atoms, 5×5×5 k-mesh, spin-polarised): from 72 s (bands at 6 k-points) to 90 s (bands at 15 k-points) on 16 vCPUs (AMD EPYC), summing to 6.6 min."]}}